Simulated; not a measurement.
{"series": "Guests at the coincidence interface of Ru(0001) with hcp Co(0001)", "what_changes": "the guest", "about": "These values are gathered from the members' own records, and the series may have further members that aren't given here. A pair of members is compared in the methods that have both. The methods disagree on it if two put it in opposite orders, each by more than any stated margin, and it's otherwise too close to tell if one is within that margin. Signs are counted likewise. A percentage is null where the mean size is within the margin. Agreement between methods doesn't show that they're right.", "quantities": [{"quantity": "segregation energy, in eV: the guest's lowest form at the interface less its lowest in the bulk, so negative where it's bound", "methods_and_checks": ["In our tests on 6 cases at interfaces, twice the area moved the lowest segregation energy by 0.04 eV on average (8% of the mean size, and at most 0.11 eV), and the change in the work of separation by 0.07 eV on average (8% of the mean size, and at most 0.18 eV). Harder searches on other potentials found a form over 0.05 eV lower, in the bulk or at the interface, in none of 20 random cases, and on the faces in 4 of 20. None of those tests had a compound wire or SiO2. Too few measurements could be compared to pass or fail our segregation energies at interfaces. Against the only one, a loosely measured enthalpy at Al's interface with Al₂O₃, r²SCAN bound the guest too weakly, by 57% of the measured size."]}, {"quantity": "change in the ideal work of separation, in eV for each guest, when the interface is parted into two free faces, with the guest on the face of the wire", "methods_and_checks": ["In our tests on 6 cases at interfaces, twice the area moved the lowest segregation energy by 0.04 eV on average (8% of the mean size, and at most 0.11 eV), and the change in the work of separation by 0.07 eV on average (8% of the mean size, and at most 0.18 eV). Harder searches on other potentials found a form over 0.05 eV lower, in the bulk or at the interface, in none of 20 random cases, and on the faces in 4 of 20. None of those tests had a compound wire or SiO2. This sort missed its lab check, of the sign of a guest's effect on adhesion. With the guest in the lowest form that counted on either face, r²SCAN (in some cases r²SCAN+rVV10) had the right sign in 12 of 13 cases where it lowers a measured adhesion, and in 6 of 11 where it raises one (3 of 11 before we found values on oxides' faces unsound, and stopped counting them). With the guest kept on the wire's face those were 9 of 13 and 9 of 11. Most of the measurements are loose, and a bare face can be far more reactive than a real one."], "members": [{"member": "H"}, {"member": "B"}, {"member": "C"}, {"member": "N"}, {"member": "O"}, {"member": "Al"}, {"member": "Si"}, {"member": "P"}, {"member": "Ti"}, {"member": "Co"}, {"member": "Cu"}, {"member": "Mo"}, {"member": "Ta"}]}, {"quantity": "change in the ideal work of separation, in eV for each guest, when the interface is parted into two free faces, with the guest on the face of the other material", "methods_and_checks": ["In our tests on 6 cases at interfaces, twice the area moved the lowest segregation energy by 0.04 eV on average (8% of the mean size, and at most 0.11 eV), and the change in the work of separation by 0.07 eV on average (8% of the mean size, and at most 0.18 eV). Harder searches on other potentials found a form over 0.05 eV lower, in the bulk or at the interface, in none of 20 random cases, and on the faces in 4 of 20. None of those tests had a compound wire or SiO2. This sort missed its lab check, of the sign of a guest's effect on adhesion. With the guest in the lowest form that counted on either face, r²SCAN (in some cases r²SCAN+rVV10) had the right sign in 12 of 13 cases where it lowers a measured adhesion, and in 6 of 11 where it raises one (3 of 11 before we found values on oxides' faces unsound, and stopped counting them). With the guest kept on the wire's face those were 9 of 13 and 9 of 11. Most of the measurements are loose, and a bare face can be far more reactive than a real one."], "members": [{"member": "H"}, {"member": "B"}, {"member": "C"}, {"member": "N"}, {"member": "O"}, {"member": "Al"}, {"member": "Si"}, {"member": "P"}, {"member": "Ti"}, {"member": "Co"}, {"member": "Cu"}, {"member": "Mo"}, {"member": "Ta"}]}]}